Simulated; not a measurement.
{"formula": "K3Ta2AsS11", "space_group": "Cc", "property": "surface energy and band edges", "of": {"face": "(1 1 0)", "terminations": ["2 S, with K at 0.26 Å beneath it as cut", "S, with KAsS at 0.94 Å beneath it as cut"]}, "method": {"name": "r²SCAN on a slab, with HSE06 for the band edges that are marked so", "program": "dft", "known_error": "In our tests on ten faces, ionisation energies were on average 0.4 eV off in HSE06 and 0.8 in r²SCAN, and up to 1.1 and 1.7 too low (MgO), and seven faces' affinities 0.3 and 0.4 eV off on average, and up to 0.9 and 1.2; the surface energy is untested."}, "notes": ["The band edges are the crystal's own, and leave out the face's states in the gap, which either side may hold.", "The cut parts a slightly buckled plane of atoms, and a face that ends in the whole plane can have very different values.", "The cut breaks 16.4 K–S (3.16 to 3.95 Å), 1.1 As–S (2.24 Å), 1.1 K–As (3.44 Å) and 1.1 Ta–S (2.54 Å) bonds per nm², for the two new faces together.", "The slab's two sides differ, so its energy and stress are their means, and any pair of numbers is in the order of the terminations.", "The slab is bare and stoichiometric. A learned potential (PET-OMat) chose its cut and starting positions, from which r²SCAN relaxed it, with its middle held. A reconstruction may have been missed.", "The values leave out spin–orbit coupling.", "The remaining notes are on the crystal's structure and ground state.", "The gap in r²SCAN is typically 20 to 30% too narrow, by our tests."], "caution": "Some of these results are doubtful; see the notes after them.", "values": {"mean_surface_energy_J_per_m2": 0.26, "ionisation_energy_eV": [5.85, 5.62], "electron_affinity_eV": [3.72, 3.48], "ionisation_energy_hse06_eV": [6.26, 5.97], "electron_affinity_hse06_eV": [3.47, 3.19], "filled_surface_states_above_valence_top_eV": 0.22, "empty_surface_states_below_conduction_bottom_eV": 0.21, "mean_tensile_surface_stress_averaged_over_directions_N_per_m": 0.0, "outer_atoms_move_out_from_slab_middle_A": [{"S": -0.07}, {"S": -0.09}]}, "structure": {"cell": {"a": 14.444, "b": 12.679, "c": 9.607, "beta": 99.81}, "sites": [["K", "4a", 0, 0.0661, 0], ["K", "4a", 0.1236, 0.413, 0.7592], ["K", "4a", 0.2455, 0.0709, 0.6598], ["Ta", "4a", 0.1998, 0.23, 0.2801], ["Ta", "4a", 0.3892, 0.2914, 0.098], ["As", "4a", 0.4626, 0.1496, 0.8344], ["S", "4a", 0.0368, 0.1667, 0.6865], ["S", "4a", 0.0974, 0.3024, 0.0721], ["S", "4a", 0.1176, 0.3488, 0.4263], ["S", "4a", 0.1327, 0.0803, 0.3324], ["S", "4a", 0.2048, 0.2047, 0.0263], ["S", "4a", 0.3028, 0.4562, 0.0386], ["S", "4a", 0.3077, 0.4066, 0.2444], ["S", "4a", 0.3315, 0.2506, 0.4795], ["S", "4a", 0.3668, 0.1666, 0.3103], ["S", "4a", 0.4001, 0.3104, 0.844], ["S", "4a", 0.4066, 0.0993, 0.0324]], "relaxed_in": "r²SCAN", "starting_structure": "a measured one from the Crystallography Open Database", "slab": {"atoms": 102, "thickness_A": 28.4, "surface_cell": {"a": 9.61, "b": 9.61, "gamma": 82.6}}}, "ground_state": {"method": "r²SCAN", "program": "dft", "energy_above_hull_meV_per_atom": 0, "magnetic_order": "none"}, "notes_on_the_results": {"notes": ["Relaxing moves S atoms by up to 2.1 Å, so the values are of a face that has rearranged, and may no longer end as it was cut.", "The remaining notes are on the crystal's structure and ground state.", "Its volume ends 5% larger than in the measured structure from which it began, which is beyond the usual error."]}, "run_times": {"this_property": ["The learned potential PET-OMat, first guess at the structure, which DFT may not use (34 atoms): 16 s on 4 vCPUs (AMD EPYC).", "The learned potential PET-OMat, screening and relaxations of candidate slabs, 4 runs (at most 128 atoms): from 81 s (1 face) to 8.2 min (13 faces) on 16 vCPUs, summing to 13 min.", "r²SCAN relaxation in a fixed cell, 6 runs (4 k-points, cell with vacuum): from 67 s (68 atoms, 8 steps) to 3.1 min (102 atoms, 11 steps) on 16 vCPUs (Intel Xeon), summing to 12 min.", "r²SCAN single point, 26 runs: from 18 s (34 atoms, 24 k-points) to 11 min (102 atoms, 36 k-points, cell with vacuum) on 16 vCPUs (Intel Xeon), summing to 74 min.", "r²SCAN single point with band energies, 3 runs (102 atoms, bands at 14 k-points, cell with vacuum): from 3.8 min to 4.7 min (both of those: 6 k-points) on 16 vCPUs (Intel Xeon), summing to 13 min.", "r²SCAN single point with band energies, 2 runs (34 atoms, 12 k-points, bands at 1 k-point): 49 s each on 4 vCPUs (Intel Xeon).", "HSE06 single point with band energies (34 atoms, 12 k-points, bands at 3 k-points): 68 s on 32 vCPUs (Intel Xeon).", "HSE06 single point, 3 runs (68 atoms, cell with vacuum): from 1.7 min (2 k-points) to 5.1 min (4 k-points) on 16 vCPUs (Intel Xeon), summing to 9.5 min.", "Together these used 33 vCPU-hours.", "These runs were for 8 cuts of its faces together."]}}